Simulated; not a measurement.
{"film": "amorphous In–Si oxide (In:Si = 14:1)", "defect": "one added H", "series": "Added H atoms in amorphous In–Si oxide (In:Si = 14:1), from site to site", "method": "Plane-wave PAW DFT in our DFT code, at the one k-point (¼, ¼, ¼) and at the film's own fixed lattice. r²SCAN found the structures, with the middle of a smooth cutoff at 330 eV in the searches and then at 540 eV. HSE06, DD-PBE0 and HISS are single points at those structures, at 510 eV. DD-PBE0 has 1/ε∞ = 0.252 of exact exchange, by the film's calculated ε∞, and HISS is a double range-separated hybrid. An even number of electrons was relaxed without spin, and then tested for a lower magnetic state in r²SCAN, but in the hybrids only at saddles with a narrow gap. \"HSE06, relaxed\" is no single point, but has each structure converged again in HSE06. At each charge DFT relaxed starting structures about the site, and for a full shell that stayed there a learned potential proposed more. The lowest form at the site was taken, which needn't be the lowest in the cell. Where hops were searched, it then settled, step by step, into any lower minimum that it reaches with its electrons kept, either over less than 0.2 eV or, if that minimum is no hop away, by a way no higher than its lowest hop. Values are for the settled form unless they say otherwise. H was searched throughout one sphere, of radius 3.5 Å about an O, so its forms lie at different places. At +1 it's a hydroxyl. At −1 it was searched as H⁻ on metal, and separately as a hydroxyl beside two electrons that metals trap within 4.2 Å of the H, and a level takes the lower of those in each method unless it says otherwise. That second search mostly began by drawing two metals together as the O between them made way, or by making room for a lone pair on any Sn, Sb or Ge. It had no learned potential, hops or settling, so how fast its form arises is unknown, and charge 0 wasn't started from it. A formation energy has the Fermi level at the conduction edge, counts O from ½O₂ and H from ½H₂ at rest, and has Kumagai and Oba's correction for a charge's images. A level (q/q′) is the Fermi level at which those charges tie. Levels are counted from the same method's conduction edge in the perfect cell, with its atoms at rest, so a negative one is in the gap and a positive one in the band. That edge is at Γ, from a 2×2×2 mesh. Electrons that spread over more than a quarter of the atoms are the band's, and give no value. Atoms' shares and charges, lengths and harmonic wavenumbers are r²SCAN's. A free energy adds the ideal gas and three modes for each atom that comes or goes, and no other change in the film's vibrations or edges. To see whether the glass itself had relaxed, each full shell's form was undone, with any missing O put back in the best of up to 25 holes. A form one hop away wasn't, and may include such a gain. It's the end of one of the lowest few hops, and others may end lower. A metal counts as bonded to O and to H within 2.65 and 2.45 Å for In and 2.15 and 1.95 Å for Si. A bond to O is broken or made if it passes that by 0.15 Å on both sides. Coordinates are in Å from the O, the vacant site, the H or the middle of two H.", "film's_making": "The film is modelled by 6 cubic and periodic cells of 152 atoms, with no surface and no hydrogen of their own. They're fully oxidised (In at +3, Si at +4), so no cation dopes them, and they have no carriers. A learned potential cooled each from a melt, at 30 K/ps from 1,900 to 700 K, at no pressure. Its cations began mixed at random, and cells so small can't show whether they would separate. 1 more of this film's cells was dropped for beginning to crystallise. r²SCAN relaxed the cells to zero pressure, though a cube keeps a shear stress, mostly of 1 to 2 GPa, and aged them: it put a vacancy (neutral, and +2) or a proton at each O, or a hydride beside each metal atom, relaxed, undid that and relaxed again, and kept forms that were over 0.04 eV lower with no O–O or metal–metal bond. A wider search can still find lower ones. A sputtered or ALD film isn't made so, and its structure may differ.", "known_errors": "A random sample of defects was repeated, across some tens of amorphous oxides of In or Sn with various other cations. At the same structures, 34 r²SCAN levels differed in VASP by 0.03 eV, and 70 formation energies by 0.05 (root mean squares; 2 and 4% of the gap). From each method's conduction edge, 136 levels lay on average 0.53 eV higher in r²SCAN than in the RPA with G₀W₀'s edge, and 0.38 higher in HSE06 (20 and 14% of G₀W₀'s gap). DD-PBE0's and HISS's differed from the RPA's by 2 and 4% of it (root mean squares), though their gaps are 19 and 23% wider. None of those was a one-electron level, or that of a hydroxyl's own search. At 16 sites in ten oxides with other cations than In, Ga and Zn, about 50% more starts were added to r²SCAN's search for a hydroxyl at −1. Fourteen kept their energy within 0.05 eV. One came out 0.09 eV higher, and one 0.74 lower, which lowers its level by about a third of r²SCAN's gap. The following tests are of the same methods in amorphous In–Ga–Zn oxides. At 34 sites r²SCAN's search was repeated with twice the effort and another seed. Of their 60 forms, 49 kept their energy within 0.05 eV. Seven came out lower, by up to 0.4 eV (about 30% of r²SCAN's gap), and four higher, by up to 0.75. Forms in five compositions were relaxed again in cells eight times as large, in r²SCAN at the lower cutoff and with no new search. Some bare vacancies then gave their electrons to the band, and fell by 0.4 to 1.5 eV (30% of r²SCAN's gap or more), so the small cell can hold forms that a film wouldn't. They were all three neutral ones whose filled level lay within 0.3 eV of the conduction edge, three of 13 from there to 0.7, and seven of nine at +1 within 0.6, but none of 13 deeper forms. With electrons kept at the defect, 39 levels moved by 0.05 eV (root mean square; 4% of that gap), and 81 formation energies by 0.06, but 20 others, in which more than five atoms move over 0.5 Å, by 0.18 (15%). Those tests were made before the hydroxyl was searched at −1. With about twice the starts its energy stayed within 0.05 eV at 17 of 24 sites, fell at six, by up to 0.3 eV (about 25% of r²SCAN's gap), and rose at one, by 0.4. A site then also starts from the whole cell's other minima, which lowered about one in eight, by a median of 0.3 eV and up to 1.2. Others may be missed by as much. In cells eight times as large, 20 forms with two electrons trapped beside one H were relaxed again too. Five of the nine whose filled level lay over r²SCAN's conduction edge or within 0.3 eV of it gave them to the band, but none of 11 deeper ones. With their electrons kept, their levels moved by 0.05 eV (root mean square; 3% of r²SCAN's gap). With the hydroxyl, 13 r²SCAN levels differed in VASP by 0.02 eV (2% of the gap), and 11 lay on average 0.57 eV over the RPA's, HSE06's 0.36 over, DD-PBE0's 0.04 under and HISS's 0.06 over (19, 12, 1 and 2% of G₀W₀'s gap). The correction for images puts its whole charge at the H, which by a model of two point charges lowers its level by about 0.02 eV.", "lab_check": "Nothing that this method gives for defects in this film has been checked against measurements. Against six measured amorphous oxides with Sn or Mg, HSE06's gaps were on average 31% too narrow, and HISS's and DD-PBE0's 12 and 15% off (root mean squares). What follows is of the same method in oxides of In, Ga and Zn alone. We found no measured thermodynamic level or formation energy of this defect in an amorphous film, so those and their trends with composition are unchecked. r²SCAN and HSE06 make H a shallow donor in crystalline ZnO, In₂O₃ and β-Ga₂O₃, as H or muonium is observed to be, while DD-PBE0 and HISS put its (+1/−1) level 0.3 eV under β-Ga₂O₃'s conduction edge. In dense amorphous InGaZnO₄ each method makes the lowest H⁺ stabler than the lowest H⁻ up to the conduction edge, in all eight cells, and in HSE06 no neutral atom was stable at any of 58 sites, as measured carriers and muons imply. A hydroxyl beside two trapped electrons, which was searched after that check, is stabler than the cell's lowest H⁺ at the edge in one of them in DD-PBE0 and HISS, and in none in r²SCAN or HSE06. With no bar set, H⁻'s filled level there (at the 50 or so sites where it stood out from the valence band) was on average 27% shallower in HSE06 than a measured state that grows with H but may be OH's, and 3 to 6% deeper in HISS and DD-PBE0. Five of hydrogen's harmonic wavenumbers in crystalline ZnO and In₂O₃ were 5.3% from measured ones in r²SCAN (root mean square, with the stretches' anharmonicity taken out), which just misses our bar of 5%. HSE06's gap of amorphous InGaZnO₄ is 21% under measured ones, and DD-PBE0's and HISS's are 8 to 9% over.", "cell": {"atoms": "In56 Si4 O92", "side_Å": 12.6, "film's_density_g/cm³": 6.66}, "site": "cell 2, site 110, an O that was chosen at random, apart from its cell's others", "cell's_gap_eV": {"r²SCAN": 1.2, "HSE06": 2.15, "DD-PBE0": 2.86, "HISS": 3.07, "HSE06, relaxed": 2.23}, "calculated_static_permittivity_in_the_correction": 15.2, "charges": [{"charge": "+1", "starting_structures": "61, of which 14 went to another place or bonding", "hydrogen_is": "a hydroxyl", "hydrogen": [{"nearest_O_Å": 0.986, "next_O_Å": 1.82, "between_those_O_Å": 2.78, "nearest_O's_metals": "In at 2.22 Å (6 O), In at 2.28 Å (5 O), In at 2.44 Å (5 O)", "Bader_charge_e": 0.61}], "from_the_chosen_site_Å": 2.79, "film's_change": {"furthest_move": "O by 0.76 Å", "move_over_0.5_Å": "1 O and 1 In", "bonds_broken": "1 In–O", "bonds_made": "1 In–O"}, "atoms_within_3.5_Å_xyz": "H 0.00 0.00 0.00; O -0.05 -0.17 -0.97; O 0.42 -0.03 1.77; In 2.06 -0.75 -1.35; In 0.01 -2.08 1.53; In -1.87 1.07 -1.56; O 0.42 2.67 -0.87; O 2.78 0.58 0.28; O 1.48 -2.47 -0.14; O -2.66 1.26 0.32; In -0.76 -2.01 -2.41; O -2.37 -0.81 -2.22; Si 0.74 2.30 -2.45; O -1.80 -2.80 0.87; O 1.99 1.22 -2.55; In 2.27 2.61 0.20", "H's_wavenumbers_cm⁻¹": [3306, 1050, 861], "formation_energy_eV": {"r²SCAN": -1.41, "HSE06": -1.31, "DD-PBE0": -1.0, "HISS": -0.99, "HSE06, relaxed": -1.26}, "of_which_the_images'_correction_in_r²SCAN_eV": 0.09, "to_add_for_a_free_energy_eV": {"for its H, against 0.05 bar of H₂": {"100 °C": 0.44}}}, {"charge": "0", "searched_without": "any start from the hydroxyl beside trapped electrons, which with one electron may be a form too, and the lowest", "starting_structures": "2, of which 2 gave electrons to the conduction band", "no_form": "r²SCAN found none here, and the hybrids weren't tried."}, {"charge": "−1", "searched_as": "H⁻ on metal", "starting_structures": "45, of which 17 gave electrons to the conduction band and 1 went to another place or bonding", "hydrogen_is": "H on metal", "hydrogen": [{"nearest_O_Å": 2.448, "its_metals": "In at 1.78 Å (4 O), In at 2.27 Å (5 O)", "Bader_charge_e": -0.41}], "from_the_chosen_site_Å": 2.35, "film's_change": {"furthest_move": "O by 1.07 Å", "move_over_0.5_Å": "3 O and 1 In", "bonds_broken": "3 In–O", "bonds_made": "4 In–O"}, "atoms_within_3.5_Å_xyz": "H 0.00 0.00 0.00; In -1.72 0.43 0.14; In 1.87 0.57 -1.15; O 0.26 -2.33 0.71; O 0.07 0.69 -2.37; O 2.32 0.63 0.92; O -0.93 2.19 1.29; In 2.20 -1.61 1.13; O 2.42 -1.45 -1.10; In 1.07 1.84 2.16; In -0.81 -1.79 2.39; O -2.29 -0.05 2.15; O 1.03 -0.80 2.88; O -2.91 -0.82 -1.05; O -2.23 2.11 -1.16; In -0.38 2.85 -1.90; O 1.69 2.63 -1.52", "H's_wavenumbers_cm⁻¹": [1605, 716, 606], "highest_filled_Kohn–Sham_level_with_over_8%_on_H,_where_near_or_over_the_valence_edge_eV": {"r²SCAN": -0.91, "HSE06": -1.77, "DD-PBE0": -2.47, "HISS": -2.62, "HSE06, relaxed": -1.76}, "formation_energy_eV": {"r²SCAN": 1.61, "HSE06": 1.61, "DD-PBE0": 1.3, "HISS": 1.33, "HSE06, relaxed": 1.55}, "of_which_the_images'_correction_in_r²SCAN_eV": 0.06, "to_add_for_a_free_energy_eV": {"for its H, against 0.05 bar of H₂": {"100 °C": 0.3}}}, {"charge": "−1", "searched_as": "a hydroxyl beside two trapped electrons", "starting_structures": "93, of which 77 gave electrons to the conduction band and 2 went to another place or bonding", "hydrogen_is": "a hydroxyl", "hydrogen": [{"nearest_O_Å": 0.984, "next_O_Å": 1.92, "between_those_O_Å": 2.89, "nearest_O's_metals": "In at 2.21 Å (6 O), In at 2.23 Å (4 O)", "Bader_charge_e": 0.59}], "trapped_electrons": {"of_the_highest_filled_level": "In with 4 O has 18% (and gains 0.56 e), In with 4 O has 18% (and gains 0.54 e)", "closest_of_those_metals": "In–In at 2.83 Å, against 3.61 in the perfect film"}, "from_the_chosen_site_Å": 2.47, "film's_change": {"furthest_move": "O by 2.95 Å", "move_over_0.5_Å": "9 O and 3 In", "bonds_broken": "14 In–O", "bonds_made": "11 In–O"}, "atoms_within_3.5_Å_xyz": "H 0.00 0.00 0.00; O -0.14 0.68 0.70; O -0.09 -1.30 -1.42; O 0.67 -1.80 1.64; O 0.33 1.80 -1.77; In -2.26 1.25 0.27; In -0.60 -0.36 2.60; O 2.65 -0.38 -0.48; In 2.14 1.63 -0.64; In -1.90 -0.23 -2.11; In -0.03 -2.91 0.01; In 2.46 -0.51 1.64; O 2.54 1.79 1.44", "H's_wavenumbers_cm⁻¹": [3352, 1025, 969], "trapped_electrons'_Kohn–Sham_level_eV": {"r²SCAN": -0.47, "HSE06": -1.02, "DD-PBE0": -1.69, "HISS": -1.58, "HSE06, relaxed": -1.1}, "formation_energy_eV": {"r²SCAN": 1.25, "HSE06": 0.99, "DD-PBE0": 0.68, "HISS": 0.64, "HSE06, relaxed": 0.98}, "of_which_the_images'_correction_in_r²SCAN_eV": 0.02, "relaxed_at_+1,_in_r²SCAN_at_the_lower_cutoff": {"over_the_form_given_at_+1_eV": 1.82, "film's_furthest_atom_from_its_first_place_Å": 2.68}}], "level_(+1/−1)_from_the_conduction_edge_eV": {"r²SCAN": 1.33, "HSE06": 1.15, "DD-PBE0": 0.84, "HISS": 0.81, "HSE06, relaxed": 1.12}, "that_level_with_each_form_at_−1_eV": {"searched as H⁻ on metal": {"r²SCAN": 1.51, "HSE06": 1.46, "DD-PBE0": 1.15, "HISS": 1.16, "HSE06, relaxed": 1.41}, "searched as a hydroxyl beside two trapped electrons": {"r²SCAN": 1.33, "HSE06": 1.15, "DD-PBE0": 0.84, "HISS": 0.81, "HSE06, relaxed": 1.12}}, "stable_charge_at_the_conduction_edge,_before_any_hop": {"r²SCAN": "+1", "HSE06": "+1", "DD-PBE0": "+1", "HISS": "+1", "HSE06, relaxed": "+1"}, "those_methods_agree_on_it": true, "note_on_the_runs": "A run of rough relaxations has up to four, with the time of all and the steps of the longest.", "run_times": ["rough r²SCAN relaxations of a search, in our DFT code, 59 runs (152 to 153 atoms): 66 to 3,148 s each on 4 vCPUs (AMD EPYC, Intel Xeon).", "relaxations with a learned potential, and not DFT, 2 runs (153 atoms): 5 to 6 s each on one shared H100.", "r²SCAN relaxation and single point, in our DFT code, 4 runs (152 to 153 atoms): 175 to 372 s each on 8 vCPUs (AMD EPYC, Intel Xeon).", "single points in HSE06, DD-PBE0, HISS, with the search for lower states, in our DFT code, 3 runs (152 to 153 atoms): 529 to 807 s each on 16 vCPUs (AMD EPYC, Intel Xeon).", "HSE06 relaxation and single point, in our DFT code, 3 runs (152 to 153 atoms): 345 to 635 s each on 16 vCPUs (AMD EPYC, Intel Xeon).", "r²SCAN force constants by finite differences, in our DFT code, 3 runs (153 atoms): 142 to 590 s each on 8 vCPUs (AMD EPYC, Intel Xeon).", "the molecule H₂ in each method, in our DFT code (2 atoms): 55 s on one H200.", "single points in HSE06, DD-PBE0, HISS, with the search for lower states, in our DFT code (153 atoms): 44 s on one H100.", "HSE06 relaxation and single point, in our DFT code (153 atoms): 29 s on one H100.", "single points in r²SCAN, HSE06, DD-PBE0, HISS, with the search for lower states, in our DFT code (152 atoms): 1,918 s on 32 vCPUs (AMD EPYC).", "single points in HSE06, with the search for lower states, in our DFT code (152 atoms): 38 s on one H100."]}